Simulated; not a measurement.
{"formula": "Ag4Bi3GeTe8", "space_group": "R-3m", "property": "electric field gradients and quadrupole couplings", "method": {"name": "r²SCAN+rVV10", "program": "dft", "known_error": "In our tests on 74 crystals, 83 quadrupole couplings of various elements lay typically 10% from the measured ones, and within 25% four times in five, though small ones can be far off."}, "notes": ["The gradients are for atoms at rest. Vzz is the tensor's principal value of largest size. A coupling is the size of eQVzz/h, for the isotope's tabulated quadrupole moment Q (Stone, IAEA, INDC(NDS)-0833, 2021, and for Bi arXiv:2503.19488). A site's number counts its element's sites in the structure's order. The gradients are calculated with harder PAW data than usual, which can change the gradients at elements other than Bi by about a tenth.", "Spin–orbit coupling is left out, which can move the gradients at and beside Bi and Te. In our tests it moved some heavy elements' by next to nothing, and Bi's in Bi₂Se₃ by over half."], "structure": {"cell": {"a": 8.651, "c": 20.729}, "sites": [["Ag", "3a", 0, 0, 0], ["Ag", "9e", 0.5, 0, 0], ["Bi", "9d", 0.5, 0, 0.5], ["Ge", "3b", 0, 0, 0.5], ["Te", "6c", 0, 0, 0.2567], ["Te", "18h", 0.1616, 0.8384, 0.5877]], "relaxed_in": "r²SCAN+rVV10", "starting_structure": "a calculated one from the Alexandria database"}, "values": {"sites": {"Ag1": {"Vzz_1e21_V_per_m2": 0.82, "asymmetry": 0.0}, "Ag2": {"Vzz_1e21_V_per_m2": 0.77, "asymmetry": 0.14}, "Bi": {"Vzz_1e21_V_per_m2": 2.2, "asymmetry": 0.18, "Vzz_axis": "towards a neighbouring Te", "isotope": "209Bi", "quadrupole_coupling_size_MHz": 22.4, "highest_NQR_line_MHz": 3.73}, "Ge": {"Vzz_1e21_V_per_m2": -0.42, "asymmetry": 0.0, "isotope": "73Ge", "quadrupole_coupling_size_MHz": 2.01, "highest_NQR_line_MHz": 0.334}, "Te1": {"Vzz_1e21_V_per_m2": 2.12, "asymmetry": 0.0}, "Te2": {"Vzz_1e21_V_per_m2": -3.27, "asymmetry": 0.72}}}, "ground_state": {"method": "r²SCAN+rVV10", "program": "dft", "energy_above_hull_meV_per_atom": 34, "magnetic_order": "none"}, "notes_on_the_results": {"notes": ["By Löwdin's projections, Bi's p orbital along the axis of Vzz holds 0.87 electrons, and the two across it 0.88 each on average. These counts move charge from anions to cations, so they compare only between sites with like neighbours, and to about 0.03 electron. In our tests an imbalance of under 0.2 electron followed the gradient poorly.", "At Ag1, Ag2, Ge, Te1 and Te2, a coarser mesh of k-points may change the gradient by up to a quarter, or by 0.04 × 10²¹ V/m² where it is small."]}, "run_times": {"this_property": ["r²SCAN+rVV10 single point with electric field gradients, 2 runs (16 atoms, 800 eV cutoff): 22 s (6×6×6 k-mesh) and 88 s (432 k-points) on 16 vCPUs.", "r²SCAN+rVV10 single point (16 atoms, 8×8×8 k-mesh): 56 s on 16 vCPUs (Intel Xeon).", "Together these used 44 vCPU-minutes."]}}